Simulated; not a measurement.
{"formula": "C11H12F6", "space_group": "P-1", "property": "Bader charges", "method": {"name": "r²SCAN+rVV10, with Bader's analysis of the density", "program": "our DFT code", "known_error": "In our tests on over 100 crystals, our DFT code's and VASP's mean charges of an element differed by 0.01 e in the median, and by about 0.3 e at most, in perchlorates, where our DFT code's match a calculation with all the electrons."}, "notes": ["Sites are numbered by element in the order of the structure's list, and are given only where an element's atoms differ by 0.05 e or more.", "A Bader charge is not an oxidation state: in a salt it's usually smaller, and in an alloy it also counts how the atoms share the space.", "Our own script averages the atoms' charges, and gives any maximum of the density on a bond between two like atoms of a non-metal or metalloid to those atoms.", "The remaining notes are on the crystal's structure and ground state.", "In a crystal of molecules, the gap in r²SCAN+rVV10 was typically 35 to 45% narrower than by G₀W₀ in our tests."], "structure": {"cell": {"a": 4.772, "b": 9.45, "c": 12.211, "alpha": 74.61, "beta": 91.13, "gamma": 77.4}, "sites": [["C", "2i", 0.0215, 0.4427, 0.3034], ["C", "2i", 0.0412, 0.5921, 0.2321], ["C", "2i", 0.1375, 0.1606, 0.3702], ["C", "2i", 0.1401, 0.3005, 0.7329], ["C", "2i", 0.175, 0.5385, 0.6204], ["C", "2i", 0.2011, 0.2997, 0.2884], ["C", "2i", 0.2223, 0.773, 0.0737], ["C", "2i", 0.2337, 0.6093, 0.1369], ["C", "2i", 0.2942, 0.374, 0.6364], ["C", "2i", 0.2929, 0.0166, 0.3481], ["C", "2i", 0.3776, 0.7861, 0.9674], ["H", "2i", 0.0007, 0.8372, 0.0477], ["H", "2i", 0.0916, 0.8376, 0.6367], ["H", "2i", 0.1664, 0.2962, 0.2005], ["H", "2i", 0.1737, 0.1797, 0.7674], ["H", "2i", 0.174, 0.5505, 0.0769], ["H", "2i", 0.1972, 0.1539, 0.4585], ["H", "2i", 0.2374, 0.626, 0.5553], ["H", "2i", 0.2548, 0.3419, 0.5584], ["H", "2i", 0.321, 0.8283, 0.1268], ["H", "2i", 0.4294, 0.3, 0.3001], ["H", "2i", 0.4564, 0.5514, 0.1698], ["H", "2i", 0.5294, 0.3418, 0.6553], ["F", "2i", 0.2055, 0.0024, 0.2468], ["F", "2i", 0.2526, 0.8945, 0.4285], ["F", "2i", 0.2597, 0.7313, 0.8906], ["F", "2i", 0.3773, 0.9309, 0.914], ["F", "2i", 0.3429, 0.2903, 0.012], ["F", "2i", 0.4181, 0.9973, 0.6512]], "relaxed_in": "r²SCAN+rVV10", "starting_structure": "a measured one from the Crystallography Open Database"}, "values": {"mean_charges_e": {"C": 0.31, "H": 0.06, "F": -0.68}, "charges_of_unlike_sites_e": {"C1": -0.06, "C2": -0.05, "C3": 0.05, "C4": -0.08, "C5": -0.08, "C6": 0.02, "C7": 0.05, "C8": 0.02, "C9": -0.02, "C10": 1.79, "C11": 1.79}, "mean_basin_volumes_Å3": {"C": 8.3, "H": 6.3, "F": 15.0}}, "ground_state": {"method": "r²SCAN+rVV10", "program": "our DFT code", "energy_above_hull_meV_per_atom": 180, "magnetic_order": "none"}, "notes_on_the_results": {"notes": ["The remaining notes are on the crystal's structure and ground state.", "Its volume ends 7% smaller than in the measured structure from which it began. The calculation leaves out thermal and zero-point expansion."]}, "run_times": {"this_property": ["Our DFT code, r²SCAN+rVV10 single point with Bader charges (58 atoms, 96 k-points): 44 s on 16 vCPUs (AMD EPYC)."]}}